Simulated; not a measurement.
{"series": "Mo adatoms on faces of Nb", "what_changes": "the face", "about": "These values are gathered from the members' own records, and the series may have further members that aren't given here. A pair of members is compared in the methods that have both. The methods disagree on it if two put it in opposite orders, each by more than any stated margin, and it's otherwise too close to tell if one is within that margin. Signs are counted likewise. A percentage is null where the mean size is within the margin. Agreement between methods doesn't show that they're right.", "quantities": [{"quantity": "barrier for hopping, in the easiest direction, in eV", "methods_and_checks": ["Plane-wave PAW in the DFT code. Sites and paths were searched on a learned potential that was corrected to each member's first method, and were converged in every semilocal one, while any hybrid's values are single points. A barrier for hopping is the highest saddle on the lowest route that was found from the adatom's lowest site to a copy of it, less that site's energy. On flat faces, mostly of metals, r²SCAN+rVV10's barriers have a median error of 26% against 87 measurements, which misses our mark of 20%."], "members": [{"member": "Nb(100)", "note": "Its own record lists a doubt.", "r²SCAN+rVV10": 1.215, "PBEsol": 1.233, "RPBE": 1.234}, {"member": "Nb(110)", "r²SCAN+rVV10": 0.43, "PBEsol": 0.441, "RPBE": 0.4}], "agreement": {"margin": 0.02, "all methods": {"on_each_member's_sign": {"agree": 2, "disagree": 0}, "on_each_pair's_order": {"agree": 1, "disagree": 0}}, "PBEsol against r²SCAN+rVV10": {"on_each_member's_sign": {"agree": 2, "disagree": 0}, "on_each_pair's_order": {"agree": 1, "disagree": 0}, "mean_difference": 0.0145, "mean_absolute_difference_as_percent_of_the_mean_size": 1.8, "mean_absolute_difference_in_changes_between_members_as_percent_of_their_mean_size": 0.9}, "RPBE against r²SCAN+rVV10": {"on_each_member's_sign": {"agree": 2, "disagree": 0}, "on_each_pair's_order": {"agree": 1, "disagree": 0}, "mean_difference": -0.0055, "mean_absolute_difference_as_percent_of_the_mean_size": 3.0, "mean_absolute_difference_in_changes_between_members_as_percent_of_their_mean_size": 6.2}}}, {"quantity": "adsorption energy, in eV", "methods_and_checks": ["Plane-wave PAW in the DFT code. Sites and paths were searched on a learned potential that was corrected to each member's first method, and were converged in every semilocal one, while any hybrid's values are single points. An adsorption energy is from the clean slab and the free atom, and is negative where the atom binds. Against 26 measured adsorption energies of metal atoms, nearly all on metals, r²SCAN+rVV10's median error is 26% (0.53 eV; always guessing the measured median gives 15%), and it binds too strongly in 21. That misses our mark of 10%."], "members": [{"member": "Nb(100)", "note": "Its own record lists a doubt.", "r²SCAN+rVV10": -5.749, "PBEsol": -6.966, "RPBE": -5.593}, {"member": "Nb(110)", "r²SCAN+rVV10": -4.362, "PBEsol": -5.394, "RPBE": -4.254}], "agreement": {"margin": 0.02, "all methods": {"on_each_member's_sign": {"agree": 2, "disagree": 0}, "on_each_pair's_order": {"agree": 1, "disagree": 0}}, "PBEsol against r²SCAN+rVV10": {"on_each_member's_sign": {"agree": 2, "disagree": 0}, "on_each_pair's_order": {"agree": 1, "disagree": 0}, "mean_difference": -1.12, "mean_absolute_difference_as_percent_of_the_mean_size": 22.2, "mean_absolute_difference_in_changes_between_members_as_percent_of_their_mean_size": 13.3}, "RPBE against r²SCAN+rVV10": {"on_each_member's_sign": {"agree": 2, "disagree": 0}, "on_each_pair's_order": {"agree": 1, "disagree": 0}, "mean_difference": 0.132, "mean_absolute_difference_as_percent_of_the_mean_size": 2.6, "mean_absolute_difference_in_changes_between_members_as_percent_of_their_mean_size": 3.5}}}]}